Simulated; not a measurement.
{"formula": "Sc2MnNiGa4", "space_group": "Amm2", "property": "magnetic ground state among collinear orders", "method": {"name": "r²SCAN", "program": "dft", "known_error": "On metals of V to Ni other than oxides and halides in our tests, it told rightly whether a magnet has a net moment or is an antiferromagnet in 82 of 96, made strong magnets' net moments 14% too large on average, and gave moments to 13 of 22 that have no magnetic order. Its competing phases and elements may have used any of our builds. Put on one zero, their energies agreed within 0.13 meV per atom in nine of ten, but about one magnetic run in fifty ended in another state."}, "notes": ["The moments are spins alone, and a site's is that within a sphere whose radius is about 0.4 of its atom's shortest bond.", "A label such as Sc1 counts that element's sites, in the structure's order.", "Plain r²SCAN's moments in the antiferromagnetic metals that we tested were about right where the measured ones are large, but 1 to 2 μB too high where those are about 2 μB or less. Plain r²SCAN also gives moments, small or large, to many metals that have no magnetic order."], "caution": "Some of these results are doubtful; see the notes after them.", "structure": {"cell": {"a": 6.333, "b": 4.132, "c": 9.834}, "sites": [["Sc", "2a", 0, 0, 0], ["Sc", "2b", 0.5, 0, 0.1559], ["Mn", "2a", 0, 0, 0.284], ["Ni", "2b", 0.5, 0, 0.8745], ["Ga", "4c", 0.2071, 0, 0.7085], ["Ga", "4c", 0.306, 0, 0.448]], "relaxed_in": "r²SCAN", "starting_structure": "a calculated one from the Open Quantum Materials Database"}, "values": {"magnetic_order": "antiferromagnetic", "kind_of_order_is_decided_in_this_method": true, "net_moment_μB_per_formula_unit": 0.0, "site_moments_μB": {"Sc1": [0.08, -0.08], "Mn": [3.38, -3.38]}, "list_of_orders": [{"order": "the ground state's order (spins opposed in none of the Mn–Mn pairs at 4.14 Å, none at 5.35 Å and all at 6.32 Å)", "energy_meV_per_magnetic_atom": -15.1}, {"order": "parallel spins", "energy_meV_per_magnetic_atom": 0}, {"order": "spins opposed in none of the Mn–Mn pairs at 4.14 Å, all at 5.35 Å and all at 6.32 Å", "energy_meV_per_magnetic_atom": 30}, {"order": "spins opposed in none of the Mn–Mn pairs at 4.14 Å, all at 5.35 Å and none at 6.32 Å", "energy_meV_per_magnetic_atom": 65}, {"order": "spins opposed in all of the Mn–Mn pairs at 4.14 Å, half at 5.35 Å and none at 6.32 Å", "energy_meV_per_magnetic_atom": 89}]}, "ground_state": {"method": "r²SCAN", "program": "dft", "energy_above_hull_meV_per_atom": 58}, "notes_on_the_results": {"notes": ["By their coarse meshes of k-points, the list's energies can be several meV off.", "Spins are parallel out to 5.33 Å, and opposed in all of the Mn–Mn pairs at 6.33 Å and in all at 7.56 Å. The spins form alternating (100) layers, 6.3 Å apart.", "This is the lowest state found from six collinear starts. The list's distances and energies, per Mn, are from rougher runs with fewer k-points, on the structure relaxed from parallel spins. With the two compared states relaxed and with the full k-points, this state lies 18.3 meV per Mn below parallel spins. The list leaves out further states, from +112 up."]}}